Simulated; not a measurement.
{"formula": "C28H34N4O4", "space_group": "P-1", "property": "electric field gradients and quadrupole couplings", "method": {"name": "r²SCAN+rVV10", "program": "dft", "known_error": "In our tests on 74 crystals, 83 quadrupole couplings of various elements lay typically 10% from the measured ones, and within 25% four times in five, though small ones can be far off."}, "notes": ["The gradients are for atoms at rest. Vzz is the tensor's principal value of largest size. A coupling is the size of eQVzz/h, for the isotope's tabulated quadrupole moment Q (Stone, IAEA, INDC(NDS)-0833, 2021). A site's number counts its element's sites in the structure's order.", "Our tests had no ²H, and no ¹⁴N in a molecule. Where water or a CH₃, NH₃ or NH₄ group turns, a measured coupling is an average, and can be far smaller.", "The remaining notes are on the crystal's structure and ground state.", "In a crystal of molecules, the gap in r²SCAN+rVV10 was typically 35 to 45% narrower than by G₀W₀ in our tests."], "caution": "Some of these results are doubtful; see the notes after them.", "values": {"sites": {"C1": {"Vzz_1e21_V_per_m2": -1.62, "asymmetry": 0.58}, "C2": {"Vzz_1e21_V_per_m2": -0.47, "asymmetry": 0.32}, "C3": {"Vzz_1e21_V_per_m2": -0.44, "asymmetry": 0.72}, "C4": {"Vzz_1e21_V_per_m2": 3.08, "asymmetry": 0.09}, "C5": {"Vzz_1e21_V_per_m2": 3.27, "asymmetry": 0.2}, "C6": {"Vzz_1e21_V_per_m2": -3.59, "asymmetry": 0.49}, "C7": {"Vzz_1e21_V_per_m2": 1.97, "asymmetry": 0.26}, "C8": {"Vzz_1e21_V_per_m2": 0.47, "asymmetry": 0.49}, "C9": {"Vzz_1e21_V_per_m2": 0.45, "asymmetry": 0.96}, "C10": {"Vzz_1e21_V_per_m2": 2.39, "asymmetry": 0.31}, "C11": {"Vzz_1e21_V_per_m2": -0.52, "asymmetry": 0.97}, "C12": {"Vzz_1e21_V_per_m2": -3.65, "asymmetry": 0.07}, "C13": {"Vzz_1e21_V_per_m2": 2.59, "asymmetry": 0.87}, "C14": {"Vzz_1e21_V_per_m2": 4.56, "asymmetry": 0.02}, "H1": {"Vzz_1e21_V_per_m2": 2.71, "asymmetry": 0.02, "isotope": "2H", "quadrupole_coupling_size_MHz": 0.187, "highest_NQR_line_MHz": 0.142}, "H2": {"Vzz_1e21_V_per_m2": 2.7, "asymmetry": 0.03, "isotope": "2H", "quadrupole_coupling_size_MHz": 0.187, "highest_NQR_line_MHz": 0.141}, "H3": {"Vzz_1e21_V_per_m2": 2.72, "asymmetry": 0.03, "isotope": "2H", "quadrupole_coupling_size_MHz": 0.188, "highest_NQR_line_MHz": 0.142}, "H4": {"Vzz_1e21_V_per_m2": 2.64, "asymmetry": 0.02, "isotope": "2H", "quadrupole_coupling_size_MHz": 0.182, "highest_NQR_line_MHz": 0.138}, "H5": {"Vzz_1e21_V_per_m2": 2.87, "asymmetry": 0.06, "isotope": "2H", "quadrupole_coupling_size_MHz": 0.198, "highest_NQR_line_MHz": 0.152}, "H6": {"Vzz_1e21_V_per_m2": 2.89, "asymmetry": 0.04, "isotope": "2H", "quadrupole_coupling_size_MHz": 0.2, "highest_NQR_line_MHz": 0.152}, "H7": {"Vzz_1e21_V_per_m2": 2.75, "asymmetry": 0.02, "isotope": "2H", "quadrupole_coupling_size_MHz": 0.19, "highest_NQR_line_MHz": 0.143}, "H8": {"Vzz_1e21_V_per_m2": 2.81, "asymmetry": 0.03, "isotope": "2H", "quadrupole_coupling_size_MHz": 0.194, "highest_NQR_line_MHz": 0.147}, "H9": {"Vzz_1e21_V_per_m2": 2.92, "asymmetry": 0.09, "isotope": "2H", "quadrupole_coupling_size_MHz": 0.202, "highest_NQR_line_MHz": 0.156}, "H10": {"Vzz_1e21_V_per_m2": 2.69, "asymmetry": 0.03, "isotope": "2H", "quadrupole_coupling_size_MHz": 0.186, "highest_NQR_line_MHz": 0.141}, "H11": {"Vzz_1e21_V_per_m2": 2.77, "asymmetry": 0.02, "isotope": "2H", "quadrupole_coupling_size_MHz": 0.192, "highest_NQR_line_MHz": 0.145}, "H12": {"Vzz_1e21_V_per_m2": 2.83, "asymmetry": 0.02, "isotope": "2H", "quadrupole_coupling_size_MHz": 0.196, "highest_NQR_line_MHz": 0.148}, "H13": {"Vzz_1e21_V_per_m2": 2.75, "asymmetry": 0.02, "isotope": "2H", "quadrupole_coupling_size_MHz": 0.19, "highest_NQR_line_MHz": 0.144}, "H14": {"Vzz_1e21_V_per_m2": 2.68, "asymmetry": 0.02, "isotope": "2H", "quadrupole_coupling_size_MHz": 0.185, "highest_NQR_line_MHz": 0.14}, "H15": {"Vzz_1e21_V_per_m2": 2.84, "asymmetry": 0.06, "isotope": "2H", "quadrupole_coupling_size_MHz": 0.197, "highest_NQR_line_MHz": 0.15}, "H16": {"Vzz_1e21_V_per_m2": 2.63, "asymmetry": 0.07, "isotope": "2H", "quadrupole_coupling_size_MHz": 0.182, "highest_NQR_line_MHz": 0.14}, "H17": {"Vzz_1e21_V_per_m2": 2.57, "asymmetry": 0.07, "isotope": "2H", "quadrupole_coupling_size_MHz": 0.178, "highest_NQR_line_MHz": 0.136}, "O1": {"Vzz_1e21_V_per_m2": 13.4, "asymmetry": 0.18, "isotope": "17O", "quadrupole_coupling_size_MHz": 8.32, "highest_NQR_line_MHz": 2.48}, "O2": {"Vzz_1e21_V_per_m2": 16.5, "asymmetry": 0.63, "isotope": "17O", "quadrupole_coupling_size_MHz": 10.2, "highest_NQR_line_MHz": 2.88}, "N1": {"Vzz_1e21_V_per_m2": -9.11, "asymmetry": 0.55, "Vzz_axis": "at 40° to its shortest bond (to C)", "isotope": "14N", "quadrupole_coupling_size_MHz": 4.5, "highest_NQR_line_MHz": 4.0}, "N2": {"Vzz_1e21_V_per_m2": -9.61, "asymmetry": 0.33, "Vzz_axis": "at 40° to its shortest bond (to C)", "isotope": "14N", "quadrupole_coupling_size_MHz": 4.75, "highest_NQR_line_MHz": 3.96}}}, "structure": {"cell": {"a": 8.016, "b": 7.834, "c": 10.44, "alpha": 111.58, "beta": 91.11, "gamma": 97.2}, "sites": [["C", "2i", 0.0028, 0.2735, 0.3875], ["C", "2i", 0.0236, 0.719, 0.1765], ["C", "2i", 0.0439, 0.1899, 0.9159], ["C", "2i", 0.042, 0.6333, 0.6961], ["C", "2i", 0.1195, 0.8543, 0.5888], ["C", "2i", 0.1722, 0.31, 0.4489], ["C", "2i", 0.2039, 0.6674, 0.757], ["C", "2i", 0.2089, 0.788, 0.225], ["C", "2i", 0.227, 0.2641, 0.9692], ["C", "2i", 0.2808, 0.8901, 0.6494], ["C", "2i", 0.2896, 0.1728, 0.0635], ["C", "2i", 0.324, 0.7975, 0.7348], ["C", "2i", 0.4259, 0.4385, 0.4993], ["C", "2i", 0.4689, 0.2507, 0.1198], ["H", "2i", 0.0061, 0.5685, 0.1191], ["H", "2i", 0.0341, 0.7897, -0.0041], ["H", "2i", 0.0316, 0.0397, 0.8594], ["H", "2i", 0.0531, 0.2573, 0.7343], ["H", "2i", 0.0504, 0.468, 0.2869], ["H", "2i", 0.0888, 0.9269, 0.5231], ["H", "2i", 0.2086, 0.1922, 0.1494], ["H", "2i", 0.2295, 0.9371, 0.2851], ["H", "2i", 0.2355, 0.5908, 0.8195], ["H", "2i", 0.2402, 0.4148, 0.0257], ["H", "2i", 0.2567, 0.7199, 0.2899], ["H", "2i", 0.2874, 0.7636, 0.1372], ["H", "2i", 0.2805, 0.023, 0.007], ["H", "2i", 0.3063, 0.2417, 0.8814], ["H", "2i", 0.3753, 0.9891, 0.6315], ["H", "2i", 0.4462, 0.7753, 0.9643], ["H", "2i", 0.482, 0.4007, 0.1786], ["O", "2i", 0.285, 0.4397, 0.4264], ["O", "2i", 0.4842, 0.8403, 0.7906], ["N", "2i", 0.2403, 0.2363, 0.5271], ["N", "2i", 0.4053, 0.3202, 0.5603]], "relaxed_in": "r²SCAN+rVV10", "starting_structure": "a measured one from the Crystallography Open Database"}, "ground_state": {"method": "r²SCAN+rVV10", "program": "dft", "energy_above_hull_meV_per_atom": 190, "magnetic_order": "none"}, "notes_on_the_results": {"notes": ["By Löwdin's projections, N1's p orbital along the axis of Vzz holds 1.54 electrons, and the two across it 1.11 each on average; N2's p orbital along the axis of Vzz holds 1.55 electrons, and the two across it 1.09 each on average. These counts move charge from anions to cations, so they compare only between sites with like neighbours, and to about 0.03 electron. In our tests such counts followed large changes of a gradient, but not always those of about 10%.", "Where the asymmetry is near 1, Vzz's sign and axis say little.", "The remaining notes are on the crystal's structure and ground state.", "Its volume ends 7% smaller than in the measured structure from which it began. The calculation leaves out thermal and zero-point expansion."]}, "run_times": {"this_property": ["r²SCAN+rVV10 single point with electric field gradients (70 atoms, 75 k-points): 28 s on 16 vCPUs (AMD EPYC).", "r²SCAN+rVV10 single point (70 atoms, 75 k-points): 48 s on 16 vCPUs (AMD EPYC).", "Together these used 20 vCPU-minutes."]}}